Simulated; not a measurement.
{"formula": "Na2Li(NH2)3", "space_group": "P4_2/m", "property": "point defect", "of": {"defect": "N vacancy", "site": ["N", "8k", 0.2015, 0.7236, 0.3389]}, "method": {"name": "HSE06 supercell at one k-point, with the atoms held where r²SCAN left them after a search in PBEsol, and corrected for its size", "program": "VASP 6.6.1, with our DFT code for the band gap and the permittivities, and pydefect 0.10.1 for the correction", "known_error": "Seven anion vacancies' levels were 0.5 eV from measured ones on average."}, "notes": ["VASP then ran HSE06 on one of the defect's structures and on the perfect cell, with the atoms held. Those are the states that were stable in r²SCAN or might become so, and the hybrid hasn't tested any other charge. The valence-band top is the perfect cell's highest level, moved by r²SCAN's step from its k-point to the true top, and the gap of 4.0 eV is HSE06's by our DFT code.", "The remaining notes are on the crystal's structure and ground state.", "The gap in r²SCAN is typically 20 to 30% too narrow, by our tests."], "caution": "Some of these results are doubtful; see the notes after them.", "values": {"host_band_gap_eV": 3.99, "stable_charges": [1, 0], "further_charges_may_be_stable": true, "transition_levels": [{"charges": "+1/0", "above_valence_band_eV": 3.96, "below_conduction_band_eV": 0.03, "kind": "shallow donor"}]}, "structure": {"cell": {"a": 6.2, "c": 10.866}, "sites": [["Na", "2a", 0, 0, 0], ["Na", "2f", 0.5, 0.5, 0.25], ["Na", "4i", 0, 0.5, 0.1425], ["Li", "4j", 0.3578, 0.3473, 0], ["N", "4j", 0.2742, 0.6607, 0], ["N", "8k", 0.2015, 0.7236, 0.3389], ["H", "8k", 0.0557, 0.6554, 0.3586], ["H", "8k", 0.1652, 0.1627, 0.2266], ["H", "8k", 0.2432, 0.3082, 0.4263]], "relaxed_in": "r²SCAN", "starting_structure": "a calculated one from the Materials Project"}, "ground_state": {"method": "r²SCAN", "program": "our DFT code", "energy_above_hull_meV_per_atom": 0, "magnetic_order": "none"}, "notes_on_the_results": {"notes": ["Charges from +3 to +1 were calculated, in a supercell of 96 atoms whose images lie 8.8 Å apart. There, at one mean-value k-point, away from Γ, VASP relaxed seven defect structures with PBEsol, and then, with r²SCAN, the best at each charge that the defect held. A relaxation stops, often at its first step in the second functional, once it is predicted to gain under 4 meV more in the first or 8 meV in the second, and that gain is counted. One that runs out of steps may have up to 50 meV left. The size correction (after Kumagai and Oba) uses a static permittivity of 14.7 to 16.1 by axis. Of two sites it is on the one that is lowest at a charge of +3, by 0.21 eV in PBEsol. Its other charges were started only there, and on another site its levels may differ.", "As the Fermi level rises through the gap, the defect's charge seems to go from +1 to 0. (+1/0) is shallow: no supercell had that charge, and a hydrogen-like model with a calculated band mass of 0.47 free-electron masses binds it by roughly 0.026 eV. No negative state was found to be stable in the gap.", "Counting from the valence-band top, the study from r²SCAN's energies, in the same gap, has (+1/0) shallow, about 0.026 eV from the conduction-band bottom by a hydrogen-like model.", "At a charge of +1, its 2 nearest H (at first 1.02 Å away) move about 0.55 Å inwards.", "No run was made at a charge of 0, so a deeper state there isn't ruled out. No run was made at a negative charge, since the search stops where PBEsol shows no level of the defect's own for more electrons, so such a state isn't ruled out.", "The study in r²SCAN has these doubts, which the hybrid hasn't tested. A separate search, for the crystal's doping limits, found this defect lower, with a formation energy at the valence-band top of 4.41 eV at a charge of −1, though perhaps on another site. So a stable charge or a level may be missing or wrong here.", "A shallow level's depth isn't the hybrid's own, since the model takes its mass and permittivity from the study in r²SCAN. HSE06 often makes so wide a gap too narrow, by a few tenths of an eV or, in the widest, by over 2 eV, so levels may lie further from one edge or both than is given, and one just inside the true gap may be missed."]}, "run_times": {"this_property": ["Our DFT code, r²SCAN single point (48 atoms, 36 k-points): 14 s on 4 vCPUs (Intel Xeon).", "Our DFT code, HSE06 single point with band energies (48 atoms, 18 k-points, bands at 1 k-point): 89 s on 16 vCPUs (Intel Xeon).", "Our DFT code, r²SCAN single point with band energies (48 atoms, 75 k-points, bands at 4 k-points): 7 s on 16 vCPUs (Intel Xeon).", "Our DFT code, r²SCAN DFPT Γ-point phonons, permittivity and Born charges with their ground state (48 atoms, 36 k-points, further k-points of its own for the field's response): 76 s on 16 vCPUs (AMD EPYC).", "pydefect, finite-size charge corrections, 9 runs: 2 to 3 s each on 4 vCPUs, summing to 23 s.", "Its runs, timed or not, include those on the perfect crystal, and the semilocal search for the defect's structures."]}}